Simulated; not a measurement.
{"formula": "MoCrNi2", "space_group": "P4/mmm", "property": "magnetocrystalline anisotropy and orbital moments", "method": {"name": "r²SCAN with spin–orbit coupling, in the projected form, by second variation, summed by tetrahedra", "program": "dft", "known_error": "On 20 ferromagnetic metals in our tests, given their measured structures and orders, it had the measured easy direction for 16 and the anisotropy constant within a factor of two for 10, but another order can reverse its sign. r²SCAN has no unique form for spins that can tilt. On 60 random magnets with small cells, in the DFT code but with smearing, older PAW data and coarser k-meshes, the spin–orbit part in its multicollinear form, which we trust less, differed from the projected form's by a median of 21%, and had the other sign for 6. In the projected form, second variation came within 10% of self-consistent runs for 56 of the 58 of those that had both."}, "notes": ["The anisotropy field is 2K/M, the magnetic hardness is √(K/μ₀M²), and the bound on the energy product is for a coercivity as large as that field.", "The anisotropy is for 0 K, and includes the dipolar energy. We haven't tested the orbital moments against measurements.", "The remaining notes are on the crystal's structure and ground state.", "r²SCAN puts the magnetic metals Cr, Fe and Co too low in energy beside many of their compounds, so one that has been made can seem unstable, most of all where that element is among its competing phases.", "r²SCAN can give a metal moments that are too large, or that the real one lacks, and can choose the wrong order."], "values": {"anisotropy_constant_MJ_per_m3": 0.66, "anisotropy_energy_meV_per_magnetic_atom": 0.2, "easy_axis": "c", "direction_is_clear_of_the_k_point_error": true, "anisotropy_field_T": 4.4, "magnetic_hardness_parameter": 2.41, "bound_on_the_energy_product_kJ_per_m3": 29, "spin_magnetisation_T": 0.38, "orbital_moments_μB": {"spins along c": {"Mo": -0.01, "Cr": -0.01, "Ni": 0.01}, "spins along a": {"Mo": -0.001, "Cr": -0.004, "Ni": 0.004}}}, "structure": {"cell": {"a": 3.589, "c": 3.772}, "sites": [["Mo", "1a", 0, 0, 0], ["Cr", "1c", 0.5, 0.5, 0], ["Ni", "2e", 0, 0.5, 0.5]], "relaxed_in": "r²SCAN", "starting_structure": "a calculated one from the Alexandria database"}, "ground_state": {"method": "r²SCAN", "program": "dft", "energy_above_hull_meV_per_atom": 104, "magnetic_order": "ferrimagnetic"}, "notes_on_the_results": {"notes": ["Spin–orbit coupling is added to the collinear state by second variation. In r²SCAN the spin moments within atomic spheres are Mo −0.71, Cr 2.08, Ni 0.15 μB. The magnetic atoms are taken to be those of Cr.", "The easy axis is c. Spins at right angles to it, along a, cost 0.201 meV per magnetic atom more, so K = 0.66 MJ/m³, to within about 0.06 from the k-points and how they are summed.", "In meV per magnetic atom, the energy along a less that along c is made of +0.145 from spin–orbit coupling in second variation with smearing, +0.025 from removing the smearing and +0.031 from the dipolar fields between the atoms (without a sample's shape). Half the change in each element's spin–orbit energy is Mo +0.088, Cr −0.065, Ni +0.117. That splits what two elements cause together equally between them, and would add up to the first part if second order were exact.", "Orbital moments are means over a site's atoms, projected on orthogonalised (Löwdin) atomic orbitals, in second variation, and positive where parallel to the atom's spin.", "The dipolar part is summed over the spin density of the run without spin–orbit coupling. It leaves out each atom's field on itself, taking an atom to be all the points that lie nearest to it. With touching spheres as the atoms, it would be +0.033 meV per magnetic atom, in place of +0.031.", "In its projected form, r²SCAN sees the spin density only along the direction that is being tested, so a tilt of the spins away from that direction has no exchange field.", "The finest k-mesh has 6,912 points. The directions' energies are summed on it by tetrahedra, which have no smearing but converge more slowly with the k-mesh. The density, the spin and orbital moments and the elements' shares have a Gaussian smearing of 0.1 eV. The PAW data and the cutoff, of 528 eV, are the defaults of the DFT code."]}, "run_times": {"this_property": ["r²SCAN single point (4 atoms, 864 k-points, spin-polarised): 10 s on 4 vCPUs (Intel Xeon).", "NumPy and SciPy, dipolar sum over the spin density: 1 s on 4 vCPUs (Intel Xeon).", "r²SCAN single point with force-theorem magnetic anisotropy, continued from the converged state (4 atoms, 864 k-points, 6,912-point k-mesh for the non-self-consistent bands, spin-polarised): 66 s on 4 vCPUs (Intel Xeon).", "Together these used 5.1 vCPU-minutes."]}}